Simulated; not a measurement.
{"formula": "NaCuPuTe3", "space_group": "Cmcm", "property": "electric field gradients and quadrupole couplings", "method": {"name": "r²SCAN+rVV10", "program": "dft", "known_error": "In our tests on 74 crystals, none a known magnet or with a U, 83 quadrupole couplings lay typically 10% from the measured ones, but small ones can be far off, and in four salts with nearly degenerate d orbitals Fe's Mössbauer splittings were mostly 1.6 to 3 times too large."}, "notes": ["The gradients are for atoms at rest. Vzz is the tensor's principal value of largest size. A coupling is the size of eQVzz/h, for the isotope's tabulated quadrupole moment Q (Stone, IAEA, INDC(NDS)-0833, 2021). A site's number counts its element's sites in the structure's order.", "Spin–orbit coupling is left out, which can move the gradients at and beside Pu and Te. In our tests it moved some heavy elements' by next to nothing, and Bi's in Bi₂Se₃ by over half.", "The remaining notes are on the crystal's structure and ground state.", "A partly filled 5f shell has several states in r²SCAN, and a calculation can end in one that is up to 0.1 eV per atom above the lowest, with another gap and another ranking of the magnetic orders.", "Spin–orbit coupling, which is left out, splits the 5f bands of plutonium, and may change the band gap markedly.", "r²SCAN+rVV10 can choose the wrong magnetic order, or give one to a crystal that really has none."], "caution": "The crystal's structure or ground state is in some doubt; see the notes after the results.", "values": {"sites": {"Na": {"Vzz_1e21_V_per_m2": -0.25, "asymmetry": 0.04, "isotope": "23Na", "quadrupole_coupling_size_MHz": 0.628, "highest_NQR_line_MHz": 0.314}, "Cu": {"Vzz_1e21_V_per_m2": 0.31, "asymmetry": 0.37, "Vzz_axis": "along b", "isotope": "63Cu", "quadrupole_coupling_size_MHz": 1.64, "highest_NQR_line_MHz": 0.837}, "Pu": {"Vzz_1e21_V_per_m2": null}, "Te1": {"Vzz_1e21_V_per_m2": 15.8, "asymmetry": 0.52}, "Te2": {"Vzz_1e21_V_per_m2": 14.3, "asymmetry": 0.08}}}, "structure": {"cell": {"a": 4.292, "b": 14.331, "c": 11.298}, "sites": [["Na", "4c", 0, 0.2411, 0.25], ["Cu", "4c", 0, 0.5257, 0.25], ["Pu", "4a", 0, 0, 0], ["Te", "4c", 0, 0.9174, 0.25], ["Te", "8f", 0, 0.3607, 0.5715]], "relaxed_in": "r²SCAN+rVV10", "starting_structure": "a calculated one from the Alexandria database"}, "ground_state": {"method": "r²SCAN+rVV10", "program": "dft", "energy_above_hull_meV_per_atom": 35, "magnetic_order": "antiferromagnetic"}, "notes_on_the_results": {"notes": ["In 10²¹ V/m², Vzz comes out as −12.2 (asymmetry 0.54) at Pu. That isn't given as a value, since the f shell may be partly filled, and this calculation can't be relied on for which of its orbitals are filled.", "By Löwdin's projections, Cu's d orbitals hold 9.76 electrons, and dxy + dx²−y² − (dxz + dyz)/2 − dz² is −0.01, with z along the axis of Vzz. These counts move charge from anions to cations, so they compare only between sites with like neighbours, and to about 0.03 electron. A positive imbalance makes Vzz more positive, but uneven p orbitals, which aren't counted, often outweigh it.", "The gradients are those of the magnetic state, whose order, uneven filling of the orbitals or slight distortion can give a site a gradient or an asymmetry that the structure's symmetry forbids. Where it makes a site's atoms differ, the largest is given. Vzz runs from +0.14 to +0.31 at Cu and from +13.8 to +14.3 at Te2. An NQR line leaves out the hyperfine field of that order, which would split it.", "The remaining notes are on the crystal's structure and ground state.", "The ground state's moments on plutonium are the spins alone, without the orbital moments that spin–orbit coupling brings. The real moments on plutonium, and their order, may be quite different, or they may vanish.", "In r²SCAN+rVV10, a gap as narrow as this crystal's is often half the real one, or less."]}, "run_times": {"this_property": ["r²SCAN+rVV10 single point with electric field gradients (48 atoms, 96 k-points, spin-polarised): 8.0 min on 32 vCPUs (Intel Xeon).", "r²SCAN+rVV10 single point (48 atoms, 96 k-points, spin-polarised): 9.5 min on 32 vCPUs (Intel Xeon).", "Together these used 9.3 vCPU-hours."]}}